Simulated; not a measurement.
{"formula": "ZnSi23", "space_group": "Pm-3n", "property": "elastic stiffness", "method": {"name": "r²SCAN, from the stresses under strains of about 1% with the atoms relaxed, at 0 K", "program": "dft", "known_error": "In our tests of r²SCAN on semiconductors and insulators without moments, the bulk modulus was typically 6% from the measured one (167 crystals), and the shear modulus 4%, mostly too high (57)."}, "notes": ["The constants are the independent ones, in Voigt's notation.", "The first three moduli are a polycrystal's, as Hill's means of Reuss's and Voigt's bounds, and they give the sound speeds and the Debye temperature. The hydrostatic bulk modulus is a single crystal's, in the limit of zero pressure. The minimum conductivity is Cahill's estimate of what vibrations alone would carry in the same solid fully disordered, at high temperature, and isn't the crystal's.", "An elastically stable crystal can still have unstable vibrations."], "structure": {"cell": {"a": 10.199}, "sites": [["Zn", "2a", 0, 0, 0], ["Si", "6c", 0.25, 0, 0.5], ["Si", "16i", 0.1834, 0.1834, 0.1834], ["Si", "24k", 0, 0.3078, 0.1172]], "relaxed_in": "r²SCAN", "starting_structure": "a calculated one from the Alexandria database"}, "values": {"bulk_modulus_GPa": 82.2, "shear_modulus_GPa": 50.9, "young_modulus_GPa": 127, "poisson_ratio": 0.24, "elastically_stable": true, "elastic_constants_GPa": {"C11": 145, "C12": 50.7, "C44": 53.5}, "density_g_per_cm3": 2.23, "hydrostatic_bulk_modulus_GPa": 82.2, "bulk_modulus_bounds_GPa": [82.2, 82.2], "shear_modulus_bounds_GPa": [50.9, 51.0], "universal_anisotropy_index": 0.01, "bulk_over_shear_modulus": 1.61, "young_moduli_along_x_y_z_GPa": [119, 119, 119], "linear_compressibilities_along_x_y_z_per_TPa": [4.05, 4.05, 4.05], "longitudinal_sound_speed_km_per_s": 8.21, "transverse_sound_speed_km_per_s": 4.78, "mean_sound_speed_km_per_s": 5.31, "debye_temperature_K": 563, "minimum_lattice_thermal_conductivity_W_per_m_K": 1.3}, "ground_state": {"method": "r²SCAN", "program": "dft", "energy_above_hull_meV_per_atom": 124, "magnetic_order": "none"}, "notes_on_the_results": {"notes": ["The remaining notes are on the crystal's structure and ground state.", "At its size, the gap in r²SCAN is typically 20 to 40% too narrow, by our tests, and can be under half the real one."]}, "run_times": {"this_property": ["r²SCAN relaxation in a fixed cell for the elastic constants, 3 runs (48 atoms, 54 k-points): from 12 s (1 step) to 39 s (4 steps) on 16 vCPUs (AMD EPYC), summing to 88 s."]}}